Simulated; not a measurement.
{"formula": "GeSb2Te4", "space_group": "R-3m", "property": "core-level binding energy in X-ray photoemission", "of": {"line": "Te 3d5/2"}, "method": {"name": "HSE06 without the valence electrons' spin–orbit coupling, with a core electron taken out of one atom in a supercell of 63 atoms, and the valence electrons relaxed (ΔSCF)", "program": "dft", "known_error": "In our tests without moments, this calculation in HSE06 put 15 measured lines of elements past Ti too low by 0.4 to 2.8 eV, so only differences between one element's crystals should be set against measurements."}, "notes": ["The hole leaves the supercell charged. The DFT code adds 0.04 eV for its periodic images, with the electrons' permittivity of 29.0 to 49.6 that it gives in r²SCAN.", "Counted from the valence band's top, an energy tells as much of that top as of the atom's charge, and a spectrum that is counted from the Fermi level would lie higher.", "If the valence band's top is mainly of the p states of Te, spin–orbit coupling would raise it, and the energy with it, by tenths of an eV.", "The sites of Te are numbered as the structure lists them, and a value without a site is the mean over its atoms.", "The energies are the calculation's own, with no measured line to set their scale. In the supercell, the DFT code's search for a lower state of the electrons was off. Satellites, vibrations and surfaces are left out.", "The remaining notes are on the crystal's structure and ground state.", "Without spin–orbit coupling, a narrow gap in r²SCAN+rVV10 of a compound of Sb, Te, Hg or Tl can be too wide as well as too narrow.", "With spin–orbit coupling a gap in r²SCAN+rVV10 is usually too narrow, so it needn't be nearer the real one than the gap without."], "structure": {"cell": {"a": 4.26, "c": 41.382}, "sites": [["Ge", "3a", 0, 0, 0], ["Sb", "6c", 0, 0, 0.4224], ["Te", "6c", 0, 0, 0.1302], ["Te", "6c", 0, 0, 0.2928]], "relaxed_in": "r²SCAN+rVV10", "starting_structure": "a calculated one from the Alexandria database"}, "values": {"binding_energy_from_the_valence_band_top_eV": 569.49, "binding_energy_from_the_valence_band_top_by_site_eV": {"Te1": 569.54, "Te2": 569.43}, "counted_from": "the valence band's top"}, "ground_state": {"method": "r²SCAN+rVV10", "program": "dft", "energy_above_hull_meV_per_atom": 8, "magnetic_order": "none"}, "notes_on_the_results": {"notes": ["The same calculation in plain r²SCAN gives a mean of 572.31 eV. Part of that difference is the core's own, and alike in all of the element's crystals."]}, "run_times": {"this_property": ["HSE06 single point (7 atoms, 54 k-points): 19 s on 16 vCPUs (AMD EPYC).", "r²SCAN DFPT permittivity and Born charges with their ground state (7 atoms, 169 k-points, 289-point k-mesh for the density and further k-points of its own for the field's response): 80 s on 16 vCPUs (AMD EPYC).", "pydefect, image-charge correction: 2 s on 4 vCPUs (AMD EPYC).", "HSE06 ΔSCF core-level binding energy from a ground state and a spin-polarised core-hole run, 2 runs (63 atoms, 6 k-points): 1.9 to 3.8 h each on 32 vCPUs (Intel Xeon).", "r²SCAN+rVV10 single point (7 atoms, 54 k-points): 7 s on 4 vCPUs (AMD EPYC).", "r²SCAN single point (7 atoms, 54 k-points): 5 s on 4 vCPUs (AMD EPYC).", "r²SCAN ΔSCF core-level binding energy from a ground state and a spin-polarised core-hole run, 2 runs (63 atoms, 6 k-points): 4.3 to 4.5 min each on 16 vCPUs (AMD EPYC).", "Together these used 185 vCPU-hours."]}}